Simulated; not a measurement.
{"fragment": "CHOH", "formula": "CH2O", "covered_by": "(EtCp)*, 3 in the cell, or 1.6 a nm²", "abbreviations": {"EtCp": "ethylcyclopentadienyl, C7H9"}, "face": "Ir(211)", "about": "Part of a network of reactions for the thermal atomic layer deposition of Ir on itself. The slab was cut from the crystal at rev-vdW-DF2's lattice (a = 3.859 Å), and is 8.5 Å thick, with its lowest 50% of atoms held. It has (111) terraces three atoms wide, between (100) steps. In rev-vdW-DF2's tests of this slab with Cl, CO and an adatom, a finer k-mesh than the energies' moved an energy of adsorption by up to 0.008 eV (0.4%), a wider cell (where the site was the same) by 0.009 eV (0.5%), and more held layers by 0.02 eV (1.2%), where the percentages are of those energies' mean size.", "method": "Plane-wave PAW DFT in our DFT code. rev-vdW-DF2 made the structures and vibrations, from starts that learned potentials proposed, and r²SCAN+rVV10, optB88-vdW and RPBE are single points on those structures. optB88-vdW is close kin to rev-vdW-DF2, so their agreement shows little. RPBE has no dispersion, so it binds large fragments too weakly, to the slab and to each other. A star marks what is adsorbed. Energies are electronic, with no zero-point energy unless they say so. PET-MAD ran with D3 dispersion. The slab is Ir120, with its lowest 60 atoms held, in a cell of 1.82 nm² by 27.5 Å, with a dipole correction. Its k-mesh is 2×2 shifted for structures and 2×2 shifted for energies, which are extrapolated from a Gaussian smearing of 0.2 eV. Each energy had a search for lower electronic states. rev-vdW-DF2's also tested for a magnet, and the other methods have spin only where it found one. In a bond or a structure the slab's atoms are marked (s) and the layer's (l), and z is from the slab's highest atom under the layer alone. Atoms count as bonded within 1.22 times the sum of their covalent radii plus 0.1 Å, and hollows of different stacking aren't told apart. Wavenumbers are with the slab held still, so by the reduced mass the stretch of a bond to one of its atoms is too low, by up to about half where that atom is much the lighter. The layer is held still too, so the stretch of a heavy atom's bond to one of its light atoms can be several times too low. The layer's copies are spectators, and whatever the equation names is added to them. Every structure has that same count, which stay whole on the slab but are arranged anew, and its energy is taken against the layer alone, as its own search arranged it, which needn't be the lowest way. What is added can squeeze the spectators into the rest of a small cell, which can cost more than on a wide face at this coverage. Only a metal atom that is added, bare or in a complex, may bond to spectators, and not if one of its ligands is their like. Any other bond to one counts as another species, and so as another step. Whether such a layer would form, or last at a process's temperature, isn't tested here.", "the_layer_alone_in_rev-vdW-DF2": {"copies_by_their_bonds": {"C to 1 Ir (×5)": 2, "C to 1 Ir (×4)": 1}}, "known_errors": ["Against 9 binding energies of H, O and small molecules on Ru, Rh and Ir, derived from measurements, the mean absolute error was 0.33 eV (29% of the mean size) in rev-vdW-DF2, 0.49 (43%) in r²SCAN+rVV10, 0.33 (29%) in optB88-vdW and 0.29 (25%) in RPBE. In rev-vdW-DF2, all of them were too strong. RPBE's error is mostly that of NH₃ and two alkanes, which it binds too weakly or not at all. In rev-vdW-DF2, 7 differences between them of over 0.2 eV (0.61 on average) were 25% off, and 100% had the right sign. So rev-vdW-DF2 missed our pass mark (0.2 eV and 25%, with differences under 50% off and 85% right in sign). Trends between faces are barely tested. No measured case had a halogen, a precursor or a large ligand, or was on Mo or a compound.", "That check is of clean faces. Among spectators only two values were checked, water's binding among O on Ru and CO's barrier to burning among O on Rh (with 0.44 of a layer, against the measured 0.5), and the mean absolute error was 0.18 eV (20% of the mean size) in rev-vdW-DF2, 0.33 (37%) in r²SCAN+rVV10, 0.18 (21%) in optB88-vdW and 0.27 (30%) in RPBE. These are too few for a pass.", "A lower arrangement may exist. A fragment that is no step's reactant has seldom had such a start.", "Of 161 random states and tops on covered faces, a search twice as long from another seed found one lower by over 0.1 eV for 29 (18%), by 1.12 eV at most, and only a higher one for 25. It found one for 1 of the 2 that had none.", "In 14 random cases with no spin in the narrower cells, VASP's r²SCAN+rVV10 gave the saddles' heights over their two ends within 0.008 eV of this program's on average (1.0% of their mean size), and 0.04 eV at worst."], "search": "The learned potential PET-MAD relaxed 66 starts, and then 32 changes to the lowest. Some were set aside, as it bonded to a spectator (3 starts); it broke up (1 start). Another learned potential relaxed the lowest again. DFT relaxed 4 of the proposed structures.", "reaction": "CH4(g) + H2O(g) → CHOH* + 2 H2(g)", "its_energy_eV": {"covered": {"rev-vdW-DF2": 0.42, "r²SCAN+rVV10": 0.44, "optB88-vdW": 0.42, "RPBE": 1.13, "range": "0.71 eV, 118% of their mean size (0.02 eV without RPBE)", "signs": "agree"}, "clean": {"rev-vdW-DF2": 0.45, "r²SCAN+rVV10": 0.47, "optB88-vdW": 0.47, "RPBE": 1.1}}, "rise_from_the_clean_face_eV": {"rev-vdW-DF2": -0.03, "r²SCAN+rVV10": -0.03, "optB88-vdW": -0.05, "RPBE": 0.04, "range": "0.09 eV, of values near zero (0.02 eV without RPBE)", "signs": "differ, but only by RPBE's"}, "in_rev-vdW-DF2": {"bonded": "C to 2 Ir", "bonded_on_the_clean_face": "C to 2 Ir", "bonds_to_the_slab_Å": {"C1–Ir(s)": [2.08, 2.1]}, "own_bonds_Å": {"C1–H2": 1.1, "C1–O3": 1.37, "O3–H4": 0.99}, "bader_charge_e": -0.17, "bader_charges_e": {"C1": 0.31, "H2": 0.04, "O3": -1.07, "H4": 0.55}, "work_function_eV": {"the_layer_alone": 4.12, "with_it": 4.16}, "wavenumbers_cm-1": "100 141 288 329 471 526 797 1063 1166 1345 2927 3295", "to_the_nearest_spectators_Å": ["H2–H(l) 2.34", "H4–H(l) 2.89", "C1–H(l) 3.96"], "structure_Å": "C1 0.00 0.00 1.44; H2 -0.65 -0.09 2.33; O3 1.27 0.25 1.89; H4 1.86 0.31 1.09; Ir(s) -0.86 1.20 -0.04; Ir(s) -0.34 -1.40 -0.05; H(l) -2.49 -1.50 2.73; H(l) 4.31 1.45 2.12; H(l) -1.22 -3.69 2.22"}, "notes": ["Some of the clean face's values are from a cell of another width."], "run_times": ["a search for a fragment's layers with the learned potential PET-MAD (280 atoms): 9,107 s on 16 vCPUs (Intel Xeon).", "anneals by molecular dynamics, and relaxations with a learned potential, and not DFT (168 atoms): 125 s on one shared H100.", "relaxations with a learned potential, and not DFT, 2 runs (168 to 172 atoms): 1 to 2 s each on one shared H100.", "rev-vdW-DF2 relaxation of a slab in our DFT code, 8 runs (168 to 172 atoms): 484 to 1,137 s each on 16 vCPUs (AMD EPYC, Intel Xeon).", "rev-vdW-DF2 single point on a slab in our DFT code, with a search for lower electronic states, 4 runs (168 to 172 atoms): 88 to 1,539 s each on 16 vCPUs (AMD EPYC, Intel Xeon).", "a search for a fragment's poses with the learned potential PET-MAD (124 atoms): 261 s on 16 vCPUs (AMD EPYC).", "a search for a fragment's poses among spectators with the learned potential PET-MAD (172 atoms): 927 s on 16 vCPUs (AMD EPYC).", "r²SCAN+rVV10 single point on a slab in our DFT code, with a search for lower electronic states, 2 runs (168 to 172 atoms): 448 to 597 s each on 16 vCPUs (AMD EPYC, Intel Xeon).", "optB88-vdW single point on a slab in our DFT code, with a search for lower electronic states, 2 runs (168 to 172 atoms): 160 to 255 s each on 16 vCPUs (Intel Xeon).", "RPBE single point on a slab in our DFT code, with a search for lower electronic states, 2 runs (168 to 172 atoms): 138 to 175 s each on 16 vCPUs (Intel Xeon).", "rev-vdW-DF2 force constants of an adsorbate by finite differences in our DFT code (172 atoms): 1,639 s on 16 vCPUs (Intel Xeon)."]}